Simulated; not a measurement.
{"series": "Ni(cyclo[C(CHCH3)CHCHCHCH])* → Ni* + cyclo[C(CHCH3)CHCHCHCH]* on δ-Ni₂Si(100)", "what_changes": "the layer that covers the face", "about": "These values are gathered from the members' own records, and the series may have further members that aren't given here. A pair of members is compared in the methods that have both. The methods disagree on it if two put it in opposite orders, each by more than any stated margin, and it's otherwise too close to tell if one is within that margin. Signs are counted likewise. A percentage is null where the mean size is within the margin. Agreement between methods doesn't show that they're right.", "quantities": [{"quantity": "the top above the reactants, in eV", "methods_and_checks": ["Plane-wave PAW DFT. rev-vdW-DF2 made the structures and vibrations, from starts that learned potentials proposed, and r²SCAN+rVV10, optB88-vdW and RPBE are single points on those structures. optB88-vdW is close kin to rev-vdW-DF2, so their agreement shows little. RPBE has no dispersion, so it binds large fragments too weakly, to the slab and to each other. A star marks what is adsorbed. Energies are electronic, with no zero-point energy unless they say so. PET-MAD ran with D3 dispersion. A covered cell keeps its whole layer, and no barrier to getting through that is counted. Against 15 barriers of small molecules on Ru, Rh, Ir and NiAl, derived from measurements (three are those of functionals that match molecular beams, one of them RPBE), the mean absolute error was 0.41 eV (46% of the mean size) in rev-vdW-DF2, 0.50 (55%) in r²SCAN+rVV10, 0.35 (39%) in optB88-vdW and 0.16 (18%) in RPBE. On average rev-vdW-DF2 put the 7 from the gas 0.56 eV (77%) too low, the 5 splittings on the surface 0.29 eV (31%) too low and the 3 recombinations 0.28 eV (22%) too high. In rev-vdW-DF2, 29 differences between them of over 0.2 eV (0.87 on average) were 58% off, and 86% had the right sign. So rev-vdW-DF2 missed our pass mark (0.2 eV and 25%, with differences under 50% off and 85% right in sign). RPBE met it. Trends between faces are barely tested. No measured case had a halogen, a precursor or a large ligand, or was on Mo or a silicide. That check is of clean faces. Among spectators only two values were checked, water's binding among O on Ru and CO's barrier to burning among O on Rh (with 0.44 of a layer, against the measured 0.5), and the mean absolute error was 0.18 eV (20% of the mean size) in rev-vdW-DF2, 0.33 (37%) in r²SCAN+rVV10, 0.18 (21%) in optB88-vdW and 0.27 (30%) in RPBE. These are too few for a pass."], "members": [{"member": "none", "rev-vdW-DF2": 0.96, "r²SCAN+rVV10": 1.02, "optB88-vdW": 0.91, "RPBE": 0.91}, {"member": "Si*, 16 in the cell, or 15.3 a nm²", "note": "The saddle's mode hardly changes the reacting Ni–C distance, so it's mainly another motion, such as a turn, a slide or an approach to the slab. Its own record lists doubts.", "rev-vdW-DF2": 0.8, "r²SCAN+rVV10": 0.81, "optB88-vdW": 0.84, "RPBE": 0.94}], "agreement": {"margin": 0.05, "all methods but RPBE": {"on_each_member's_sign": {"agree": 2, "disagree": 0}, "on_each_pair's_order": {"agree": 1, "disagree": 0}}, "all methods": {"on_each_member's_sign": {"agree": 2, "disagree": 0}, "on_each_pair's_order": {"agree": 0, "disagree": 0, "too_close_to_tell": 1}}, "r²SCAN+rVV10 against rev-vdW-DF2": {"on_each_member's_sign": {"agree": 2, "disagree": 0}, "on_each_pair's_order": {"agree": 1, "disagree": 0}, "mean_difference": 0.035, "mean_absolute_difference_as_percent_of_the_mean_size": 4.0, "mean_absolute_difference_in_changes_between_members_as_percent_of_their_mean_size": 31.3}, "optB88-vdW against rev-vdW-DF2": {"on_each_member's_sign": {"agree": 2, "disagree": 0}, "on_each_pair's_order": {"agree": 1, "disagree": 0}, "mean_difference": -0.005, "mean_absolute_difference_as_percent_of_the_mean_size": 5.1, "mean_absolute_difference_in_changes_between_members_as_percent_of_their_mean_size": 56.2}, "RPBE against rev-vdW-DF2": {"on_each_member's_sign": {"agree": 2, "disagree": 0}, "on_each_pair's_order": {"agree": 0, "disagree": 0, "too_close_to_tell": 1}, "mean_difference": 0.045, "mean_absolute_difference_as_percent_of_the_mean_size": 10.8, "mean_absolute_difference_in_changes_between_members_as_percent_of_their_mean_size": 118.7}}}]}